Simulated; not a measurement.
{"formula": "ZrSnTe", "space_group": "P4/nmm", "property": "dilute substitutional solute", "of": {"solute": "Cu"}, "method": {"name": "r²SCAN supercell, relaxed in a fixed cell and corrected for its strain", "program": "dft", "known_error": "In pure non-magnetic metals, plain r²SCAN missed 22 measured heats of solution by 0.13 eV on average and up to 0.5, 32 changes of volume by 0.6 Å³ and up to 3.8, with transition metals' the worst, and 18 bindings with a vacancy by 0.07 eV and up to 0.2, and all three heats at saturation were 0.3 to 0.7 eV too high; no compound was checked."}, "notes": ["One atom of Cu took the place of one of Sn or Zr or Te in a supercell of 48 atoms that repeats every 11.6 Å, and the atoms were relaxed in the fixed cell. Each of three unlike sites was calculated.", "The values leave out spin–orbit coupling."], "caution": "Some of these results are doubtful; see the notes after them.", "values": {"replaces": "Sn", "heat_of_solution_from_its_element_eV": 0.19, "chemical_potential_of_the_replaced_atom_for_that_heat_from_its_element_eV": -0.2, "heat_of_solution_at_saturation_eV": 0.21, "change_of_volume_Å3_per_solute_atom": -14.4}, "structure": {"origin_choice": 2, "cell": {"a": 4.095, "c": 8.785}, "sites": [["Zr", "2c", 0.25, 0.25, 0.2635], ["Sn", "2a", 0.75, 0.25, 0], ["Te", "2c", 0.25, 0.25, 0.6198]], "relaxed_in": "r²SCAN", "starting_structure": "a calculated one from the Materials Project"}, "ground_state": {"method": "r²SCAN", "program": "dft", "energy_above_hull_meV_per_atom": 0, "magnetic_order": "none"}, "notes_on_the_results": {"notes": ["Its heat of solution on Sn is 0.19 eV, counted from fcc Cu (space group Fm-3m). That is for the growth of the host that favours the solute most, with a chemical potential, counted from the element at 0 K, of −0.20 eV for Sn, in equilibrium with solid Zr₅Sn₄ from the Materials Project and solid Zr₃Te₄ (structure by analogy). The heat would be 1.32 eV on Zr and 1.93 eV on Te, in the growth that favours each. So those differences needn't be site preferences. The Cu prefers the site of Sn to that of Zr by 1.61 eV where the host is grown poorest in Sn, the site of Sn to that of Zr by 0.94 eV where it is poorest in Zr, and the site of Sn to that of Zr by 1.46 eV where it is poorest in Te. At saturation the heat on Sn is 0.21 eV, with chemical potentials, counted from the elements at 0 K, of 0.00 eV for Cu and −0.17 eV for Sn, in equilibrium with elemental Cu, solid Zr₃Te₄ (structure by analogy) and solid ZrCuSn from the Materials Project. That heat depends on how stable solid Zr₃Te₄ really is, for which only a predicted structure was used. The higher the heat at saturation, the less dissolves.", "With the Cu on Sn, relaxing moves the nearest atoms: 4 Sn by 0.21 Å inwards; 4 Zr by 0.01 Å outwards. The Cu stays on the site, and as nearest neighbours has 4 Sn at 2.69 Å and 4 Zr at 3.10 Å. By the cell's stress and the host's bulk modulus, each atom of Cu would shrink the crystal by 14.4 Å³, or 59% of a mean atom's volume. For the fixed cell's strain, 0.03 eV has been taken off its energy there. The Cu has next to no moment.", "On Zr the Cu would change the volume by +2.7 Å³, ends 1.12 Å off the site, and has 1 Sn at 2.53 Å, 2 Te at 2.62 Å and 1 Zr at 3.00 Å. On Te it would change the volume by −5.3 Å³, ends 1.14 Å off the site, and has 4 Zr at 2.92 Å and 4 Sn at 2.99 Å.", "No site between the atoms was calculated. Each cell was relaxed again after the Cu had been pushed 0.3 Å off its place, so that no symmetry could hold it. That lowered the cell's energy by 0.21 eV for the lone Cu on Zr, and the results above are for that form. A lower form may still have been missed. Zero-point motion and the entropy of vibrations are left out."]}, "run_times": {"this_property": ["Choice of a supercell: 4 s on 16 vCPUs (AMD EPYC).", "r²SCAN single point, 3 runs (6 atoms, 1,000 k-points): 17 to 19 s each on 4 vCPUs (AMD EPYC), summing to 54 s.", "r²SCAN single point, 8 runs (48 atoms): from 35 s (16 k-points, spin-polarised) to 3.9 min (5×5×5 k-mesh) on 16 vCPUs (AMD EPYC), summing to 10 min.", "r²SCAN relaxation in a fixed cell, 10 runs (48 atoms, 16 k-points): from 21 s (4 steps) to 2.0 min (10 steps) on 16 vCPUs (AMD EPYC), summing to 8.6 min.", "Together these used 5.1 vCPU-hours.", "Its runs, timed or not, include those on the perfect crystal, but not any shared ones behind its elements' energies and its competing phases."]}}